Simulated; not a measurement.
{"formula": "Ca4AsPO", "space_group": "I4mm", "property": "point defect", "of": {"defect": "Li on Ca's site", "site": ["Ca", "4b", 0, 0.5, 0.1679]}, "method": {"name": "HSE06 supercell at one k-point, with the atoms held where r²SCAN left them after a search in PBEsol, and corrected for its size", "program": "VASP 6.6.1, with our DFT code for the band gap and the permittivities, and pydefect 0.10.1 for the correction"}, "notes": ["Charges from +1 to −1 were calculated, in a supercell of 49 atoms whose images lie 10.1 Å apart. There, at one mean-value k-point, away from Γ, VASP relaxed twelve defect structures with PBEsol, and then, with r²SCAN, the best at each charge that the defect held. A relaxation stops, often at its first step in the second functional, once it is predicted to gain under 4 meV more in the first or 8 meV in the second, and that gain is counted. One that runs out of steps may have up to 50 meV left. The size correction (after Kumagai and Oba) uses a static permittivity of 21 to 24 by axis. Of three sites it is on the one that is lowest at a charge of −1, by 0.46 and 0.49 eV in PBEsol. Its other charges were started only there, and on another site its levels may differ.", "Only the nearest neighbours are listed, so longer bonds may be left out.", "A shallow level's depth isn't the hybrid's own, since the model takes its mass and permittivity from the study in r²SCAN.", "The remaining notes are on the crystal's structure and ground state.", "The gap in r²SCAN is typically 20 to 30% too narrow, by our tests."], "caution": "Some of these results are doubtful; see the notes after them.", "values": {"host_band_gap_eV": 2.03, "stable_charges": [0, -1], "transition_levels": [{"charges": "0/-1", "above_valence_band_eV": 0.02, "below_conduction_band_eV": 2.01, "kind": "shallow acceptor"}]}, "structure": {"cell": {"a": 4.508, "c": 15.245}, "sites": [["Ca", "2a", 0, 0, 0], ["Ca", "2a", 0, 0, 0.3455], ["Ca", "4b", 0, 0.5, 0.1679], ["As", "2a", 0, 0, 0.8071], ["P", "2a", 0, 0, 0.5342], ["O", "2a", 0, 0, 0.164]], "relaxed_in": "r²SCAN", "starting_structure": "a calculated one from the Alexandria database"}, "ground_state": {"method": "r²SCAN", "program": "our DFT code", "energy_above_hull_meV_per_atom": 1, "magnetic_order": "none"}, "notes_on_the_results": {"notes": ["VASP then ran HSE06 on two of the defect's structures and on the perfect cell, with the atoms held. Those are the states that were stable in r²SCAN or might become so, and the hybrid hasn't tested any other charge. The valence-band top is the perfect cell's highest level, moved by r²SCAN's step from its k-point to the true top, and the gap of 2.0 eV is HSE06's by our DFT code.", "As the Fermi level rises through the gap, the defect's charge goes from 0 to −1. (0/−1) is shallow: no deeper state of its hole was found, and a hydrogen-like model with a calculated band mass of 0.64 free-electron masses binds it by roughly 0.016 eV. No positive state was found to be stable in the gap.", "Counting from the valence-band top, the study from r²SCAN's energies, in the same gap, has (0/−1) shallow, about 0.016 eV from the valence-band top by a hydrogen-like model.", "At a charge of −1, it has 2 O at 2.12 to 2.15 Å, 2 As at 3.14 Å and 2 P at 3.14 Å, where Ca had 2 O at 2.26 Å, 2 P at 3.04 Å and 2 As at 3.10 Å.", "In HSE06 some of the charge is in a band at a charge of 0, so that state is left out.", "These further numbers aren't settled. A state at a charge of 0 isn't counted, since some of the charge is in a band. If it is counted, then by HSE06's own states, at 0 and −1, (0/−1) lies 0.02 eV above the valence-band top. The energy of so spread a hole depends on the cell. At its one k-point, the perfect crystal's highest filled level lies 0.19 eV below the valence-band top, and the hole gains up to 0.12 eV by exchange with itself."], "on_the_method": {"known_error": "Only two deep acceptors' levels were checked, which were 0.06 and 0.13 eV deeper than measured."}}, "run_times": {"this_property": ["Our DFT code, r²SCAN single point (7 atoms, 75 k-points): 5 s on 4 vCPUs (Intel Xeon).", "Our DFT code, HSE06 single point with band energies (7 atoms, 75 k-points, bands at 1 k-point): 16 s on 16 vCPUs (AMD EPYC).", "Our DFT code, r²SCAN single point with band energies (7 atoms, 147 k-points, bands at 4 k-points): 6 s on 4 vCPUs (Intel Xeon).", "Our DFT code, r²SCAN DFPT Γ-point phonons, permittivity and Born charges with their ground state (7 atoms, 100 k-points, 600-point k-mesh for the density and further k-points of its own for the field's response): 45 s on 16 vCPUs (Intel Xeon).", "pydefect, finite-size charge corrections, 14 runs: 2 to 3 s each on 4 vCPUs, summing to 33 s.", "Its runs, timed or not, include those on the perfect crystal, and the semilocal search for the defect's structures."]}}